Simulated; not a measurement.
{"formula": "AgAs2", "space_group": "P2_1/c", "property": "Seebeck coefficient against doping and temperature", "of": {"carriers": "electrons"}, "method": {"name": "Boltzmann equation at a constant relaxation time, on r²SCAN's bands with spin–orbit coupling", "program": "The DFT code and BoltzTraP2 26.3.1", "known_error": "In our tests on 18 doped crystals with gaps under 1 eV in r²SCAN, it missed 76 measured coefficients by 24 μV/K in the median, and nine in ten by under 100."}, "notes": ["BoltzTraP2 interpolated the bands from 640 k-points that symmetry leaves distinct, and misses further points near the edges by about 4 meV.", "The undoped values hang on the gap, and the coefficient above all on the assumption that electrons and holes have the same relaxation time. At 300 K they hold only for a perfect crystal, since a real one's defects can outnumber so few carriers. At 300 K the coefficient can be tens of μV/K off, since the sums count no state over 18 kT from the Fermi level.", "Each mass is that of one parabolic band with as many electrons and the same conductivity or Seebeck coefficient. Those are of the electrons alone, and count the undoped crystal's own among them.", "The values without an axis are for grains of all orientations side by side. In so low a symmetry the axes are the conductivity's principal ones, which are found anew at each doping and temperature.", "While one sign of carrier conducts, the coefficient depends on how the relaxation time changes with energy, and not on its length. The second set of values has scattering in proportion to the density of states, which in doped crystals missed measurements by more, nearly always falling short, and sometimes had the wrong sign.", "Doping only moves the Fermi level in the static crystal's bands, which is crude at 10²¹ per cm³. Phonon drag and polarons are left out, and whether the crystal can be so doped or so heated isn't calculated."], "caution": "Some of these results are doubtful; see the notes after them.", "structure": {"cell": {"a": 6.414, "b": 5.491, "c": 8.444, "beta": 112.67}, "sites": [["Ag", "4e", 0.152, 0.0236, 0.4173], ["As", "4e", 0.2544, 0.7284, 0.7], ["As", "4e", 0.4022, 0.1071, 0.0803]], "relaxed_in": "r²SCAN", "starting_structure": "a calculated one from the Alexandria database"}, "values": {"net_doping_per_cm3": [1e+18, 1e+19, 1e+20, 1e+21], "seebeck_coefficient_microvolt_per_K": {"300 K": [-452, -263, -130, -45], "600 K": [-550, -399, -222, -84], "900 K": [-173, -386, -279, -115]}, "seebeck_coefficient_with_scattering_by_density_of_states_microvolt_per_K": {"300 K": [-371, -181, -32, -15], "600 K": [-436, -285, -112, -32], "900 K": [-134, -289, -174, -54]}, "seebeck_coefficient_by_axis_microvolt_per_K": {"best conducting": {"300 K": [-463, -276, -148, -52], "600 K": [-572, -422, -242, -92], "900 K": [-212, -411, -295, -121]}, "second": {"300 K": [-445, -256, -117, -32], "600 K": [-541, -377, -200, -69], "900 K": [-66, -380, -257, -103]}, "third": {"300 K": [-445, -254, -117, -42], "600 K": [-521, -383, -208, -78], "900 K": [-219, -343, -266, -109]}}, "conductivity_over_relaxation_time_1e18_per_ohm_m_s": {"300 K": [0.11, 1.1, 9.7, 64], "600 K": [0.097, 0.89, 8.3, 60], "900 K": [0.46, 0.87, 7.0, 54]}, "conductivity_over_relaxation_time_by_axis_1e18_per_ohm_m_s": {"best conducting": {"300 K": [0.13, 1.3, 13, 110], "600 K": [0.13, 1.2, 12, 100], "900 K": [0.67, 1.3, 11, 91]}, "second": {"300 K": [0.11, 1.1, 8.9, 42], "600 K": [0.085, 0.78, 6.9, 39], "900 K": [0.39, 0.68, 5.4, 36]}, "third": {"300 K": [0.098, 0.96, 7.7, 42], "600 K": [0.076, 0.69, 6.1, 39], "900 K": [0.34, 0.65, 5.0, 36]}}, "undoped_seebeck_coefficient_microvolt_per_K": {"300 K": -326, "600 K": -165, "900 K": -116}, "undoped_seebeck_coefficient_with_scattering_by_density_of_states_microvolt_per_K": {"300 K": -159, "600 K": -94, "900 K": -92}, "undoped_seebeck_coefficient_by_axis_microvolt_per_K": {"best conducting": {"300 K": -79, "600 K": -153, "900 K": -155}, "second": {"300 K": -268, "600 K": -52, "900 K": -5}, "third": {"300 K": -811, "600 K": -317, "900 K": -170}}, "undoped_conductivity_over_relaxation_time_1e18_per_ohm_m_s": {"300 K": 4e-05, "600 K": 0.033, "900 K": 0.45}, "undoped_conductivity_over_relaxation_time_by_axis_1e18_per_ohm_m_s": {"best conducting": {"300 K": 5.3e-05, "600 K": 0.045, "900 K": 0.64}, "second": {"300 K": 3.6e-05, "600 K": 0.029, "900 K": 0.38}, "third": {"300 K": 3.1e-05, "600 K": 0.025, "900 K": 0.32}}, "undoped_carriers_of_each_sign_per_cm3": {"300 K": 220000000000000.0, "600 K": 2.3e+17, "900 K": 3.7e+18}, "fermi_level_above_the_conduction_band_bottom_eV": {"300 K": [-0.07, 0.0, 0.09, 0.26], "600 K": [-0.21, -0.09, 0.04, 0.25], "900 K": [-0.28, -0.2, -0.02, 0.22]}, "conductivity_mass_in_electron_masses": {"300 K": [0.25, 0.25, 0.29, 0.44], "600 K": [0.31, 0.32, 0.34, 0.47], "900 K": [0.39, 0.39, 0.4, 0.52]}, "seebeck_mass_in_electron_masses": {"300 K": [0.73, 0.76, 1.1, 1.5], "600 K": [1.1, 1.1, 1.2, 1.5], "900 K": [1.3, 1.3, 1.3, 1.4]}, "highest_power_factor_over_relaxation_time_1e10_W_per_m_K2_s": {"300 K": 20, "600 K": 52, "900 K": 79}, "doping_at_that_power_factor_per_cm3": {"300 K": 3e+20, "600 K": 4e+20, "900 K": 5e+20}, "seebeck_coefficient_at_that_power_factor_microvolt_per_K": {"300 K": -93, "600 K": -138, "900 K": -158}, "with_a_coefficient_of_at_least_100_microvolt_per_K": {"highest_power_factor_over_relaxation_time_1e10_W_per_m_K2_s": {"300 K": 20}, "doping_at_that_power_factor_per_cm3": {"300 K": 2e+20}, "seebeck_coefficient_at_that_power_factor_microvolt_per_K": {"300 K": -101}}, "gap_of_these_bands_eV": 0.56}, "ground_state": {"method": "r²SCAN", "program": "dft", "energy_above_hull_meV_per_atom": 33, "magnetic_order": "none"}, "notes_on_the_results": {"notes": ["The undoped crystal's own electrons and holes change the coefficient by 10 μV/K or more up to 10¹⁸ per cm³ at 600 K and up to 10¹⁹ at 900 K, and the second set's often at heavier doping and lower temperature too. Those values hang on the gap, and on giving electrons and holes the same relaxation time. r²SCAN usually makes a gap too narrow. HSE06 gives these bands a gap of 0.95 eV.", "The bands have a gap of 0.56 eV, against a gap of 0.56 eV without spin–orbit coupling.", "Within 0.3 eV of their bottom, the conduction bands have minima at a point near k = (0.35, 0.42, 0.25) (4 valleys), at a point near k = (0.17, 0.21, −0.5) (4 valleys, 0.10 eV higher), at the zone-boundary point k = (0.5, 0, 0) (one valley, 0.23 eV higher) and at a point near k = (0, 0.24, 0) (2 valleys, 0.28 eV higher). Here k is in the reciprocal axes of the conventional cell. Valleys with a barrier of under 15 meV between them count as one.", "The highest power factor is sought among the dopings of 10¹⁷ to 10²¹ per cm³ that give the coefficient the carriers' own sign, and leave the Fermi level within 0.5 eV of the gap. At 300 K its coefficient is under 100 μV/K in size, so the carriers' own conduction of heat would leave a poor thermoelectric.", "The remaining notes are on the crystal's structure and ground state.", "At its size, the gap in r²SCAN is typically 20 to 40% too narrow, by our tests, and can be under half the real one."]}, "run_times": {"this_property": ["r²SCAN+SOC single point with band energies, 6 runs (12 atoms, 72 k-points): from 41 s (bands at 48 k-points) to 1.8 min (bands at 135 k-points) on 16 vCPUs (Intel Xeon), summing to 7.2 min.", "BoltzTraP2, band interpolation and Boltzmann transport (12 atoms, 8 bands, 640 irreducible k-points): 21 s on 4 vCPUs (AMD EPYC).", "BoltzTraP2, band interpolation and search for valleys (12 atoms, 8 bands, 640 irreducible k-points): 17 s on 4 vCPUs (AMD EPYC).", "Together these used 2.0 vCPU-hours."]}}